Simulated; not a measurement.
{"formula": "LuVF6", "space_group": "C2/m", "property": "effective masses", "method": {"name": "r²SCAN+U without spin–orbit coupling or phonons, as the bare bands' conductivity masses, averaged over each edge's carriers at 300 K", "program": "The DFT code and BoltzTraP2 26.3.1"}, "notes": ["A carrier's mass is the harmonic mean over directions.", "The distance to the next band is the least at one k-point, among the states within 0.1 eV of the edge.", "A density-of-states mass is that of one band with both spins which would hold as many carriers.", "Spin–orbit coupling on its heavy atoms can change the masses markedly.", "r²SCAN puts lutetium's filled 4f level too high, so it may form the valence top here or mix into it, where a real crystal's doesn't.", "The moments are held in their order, which a real crystal may have lost at 300 K. Another order, even of nearly the same energy, can halve or double a heavy mass.", "These masses can depend strongly on the U, and with the same U two codes differed by a quarter in one of our tests. Real carriers in such a crystal may hop as small polarons, which are left out.", "Coordinates of k are in the reciprocal axes of the conventional cell.", "The remaining notes are on the crystal's structure and ground state.", "In our tests on five chlorides and bromides, the gap in r²SCAN with a U was up to 1.5 eV too narrow. We have tested no fluoride, whose gap may be several eV too narrow.", "r²SCAN+U can choose the wrong magnetic order, or give one to a crystal that really has none."], "caution": "Some of these results are doubtful; see the notes after them.", "structure": {"cell": {"a": 9.748, "b": 5.762, "c": 5.627, "beta": 125.08}, "sites": [["Lu", "2a", 0, 0, 0], ["V", "2d", 0, 0.5, 0.5], ["F", "4i", 0.262, 0, 0.3347], ["F", "8j", 0.0365, 0.2617, 0.7743]], "relaxed_in": "r²SCAN+U (U = 1 eV on V)", "starting_structure": "a calculated one from the Alexandria database"}, "values": {"electron_mass_mₑ": 8.0, "electron_masses_by_direction_mₑ": {"along b": 6.5, "at 9° from c": 7.0, "at 9° from the normal to the bc plane": 13}, "electron_density_of_states_mass_mₑ": 3.8, "effective_density_of_conduction_states_at_300_K_per_cm3": 1.9e+20, "conduction_bottom_at": "Γ", "distance_to_the_next_conduction_band_of_its_spin_eV": 2.09, "distance_to_the_conduction_bottom_of_the_other_spin_eV": 1.24, "hole_mass_mₑ": 18, "hole_masses_by_direction_mₑ": {"at 12° from the normal to the bc plane": 13, "along b": 18, "at 12° from c": 29}, "hole_density_of_states_mass_mₑ": 11, "effective_density_of_valence_states_at_300_K_per_cm3": 9.2e+20, "valence_top_at": "zone-boundary point k = (1, 0, 0)", "distance_to_the_next_valence_band_of_its_spin_eV": 0.0, "distance_to_the_valence_top_of_the_other_spin_eV": 2.67}, "ground_state": {"method": "r²SCAN+U", "program": "dft", "energy_above_hull_meV_per_atom": 39, "magnetic_order": "ferromagnetic", "kind_of_order_is_decided_in_this_method": false}, "notes_on_the_results": {"notes": ["The gap of these bands, 1.73 eV, is well under HSE06's, 3.55, but HSE06 can overstate the gaps of such compounds, so either may be the nearer.", "The remaining notes are on the crystal's structure and ground state.", "The magnetic order is undecided, since the lowest states are too close to rank with confidence.", "The gap depends on the order: in r²SCAN+U and on the same k-points, another state, with opposed spins and no net moment, has a gap that is 0.09 eV wider."], "on_the_method": {"known_error": "We have no test on magnets or on bands as narrow as its electrons' and holes', whose masses depend strongly on the functional and the U, and whose real carriers often hop as small polarons."}}, "run_times": {"this_property": ["r²SCAN+U single point with band energies, 4 runs (8 atoms, 300 k-points, spin-polarised): from 9 s (bands at 113 k-points) to 27 s (bands at 320 k-points) on 16 vCPUs, summing to 75 s.", "BoltzTraP2, band interpolation and Boltzmann transport (8 atoms, 3 bands, 377 irreducible k-points): 4 s on 4 vCPUs (Intel Xeon).", "Together these used 20 vCPU-minutes."]}}